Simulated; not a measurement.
{"formula": "C9H13NO6", "space_group": "P2_1", "property": "band gap", "method": {"name": "HSE06, without phonons or spin–orbit coupling, but for the values that name the coupling", "program": "dft", "known_error": "In our tests on crystals of molecules or rare-gas atoms, HSE06's gap was 2 to 4.6 eV narrower than our G₀W₀'s and 3.8 narrower than one measured band gap, though 0.3 above one edge of absorption."}, "notes": ["Coordinates of k are in the reciprocal axes of the conventional cell."], "structure": {"cell": {"a": 6.656, "b": 11.139, "c": 6.777, "beta": 95.75}, "sites": [["C", "2a", 0.0127, 0, 0.1349], ["C", "2a", 0.0182, 0.6147, 0.741], ["C", "2a", 0.0281, 0.7229, 0.8759], ["C", "2a", 0.1741, 0.5639, 0.4469], ["C", "2a", 0.3014, 0.4863, 0.7498], ["C", "2a", 0.2954, 0.9134, 0.5695], ["C", "2a", 0.3893, 0.2858, 0.5902], ["C", "2a", 0.3976, 0.421, 0.5811], ["C", "2a", 0.444, 0.5174, 0.9296], ["H", "2a", 0.0157, 0.5179, 0.0239], ["H", "2a", 0.1068, 0.127, 0.374], ["H", "2a", 0.1495, 0.307, 0.9674], ["H", "2a", 0.1609, 0.9606, 0.1686], ["H", "2a", 0.1955, 0.9823, 0.6181], ["H", "2a", 0.237, 0.2559, 0.6101], ["H", "2a", 0.2077, 0.838, 0.5029], ["H", "2a", 0.3922, 0.8822, 0.6981], ["H", "2a", 0.3598, 0.5544, 0.0456], ["H", "2a", 0.4362, 0.2465, 0.4548], ["H", "2a", 0.4923, 0.2551, 0.716], ["H", "2a", 0.4461, 0.0838, 0.1079], ["H", "2a", 0.5231, 0.4366, 0.9854], ["O", "2a", 0.0728, 0.6219, 0.3234], ["O", "2a", 0.133, 0.4162, 0.8032], ["O", "2a", 0.1554, 0.2425, 0.0696], ["O", "2a", 0.1785, 0.7794, 0.931], ["O", "2a", 0.2734, 0.4632, 0.4037], ["O", "2a", 0.4108, 0.9684, 0.4255], ["N", "2a", 0.2024, 0.5887, 0.6488]], "relaxed_in": "r²SCAN+rVV10", "starting_structure": "a measured one from the Crystallography Open Database"}, "values": {"band_gap_eV": 7.04, "gap_type": "direct", "valence_top_at": "zone-boundary point k = (0, 0, 0.5)", "conduction_bottom_at": "zone-boundary point k = (0, 0, 0.5)", "least_direct_gap_eV": 7.04, "band_gap_with_spin_orbit_eV": 7.04}, "ground_state": {"method": "r²SCAN+rVV10", "program": "dft", "energy_above_hull_meV_per_atom": 215, "band_gap_eV": 5.69, "magnetic_order": "none"}, "notes_on_the_results": {"notes": ["The conduction bands are as low at Γ, to within 0.01 eV.", "Spin–orbit coupling doesn't change the gap in r²SCAN on this structure, and so is taken not to change HSE06's.", "The remaining notes are on the crystal's structure and ground state.", "Its volume ends 7% smaller than in the measured structure from which it began. The calculation leaves out thermal and zero-point expansion."]}, "run_times": {"this_property": ["HSE06 single point with band energies (58 atoms, 12 k-points, bands at 8 k-points): 80 s on 16 vCPUs (Intel Xeon).", "r²SCAN single point, 2 runs (58 atoms): 21 s (18 k-points) and 21 s (90 k-points) on 16 vCPUs (Intel Xeon).", "r²SCAN single point with band energies, 2 runs (58 atoms, 18 k-points): 15 s (bands at 32 k-points) and 23 s (bands at 69 k-points) on 16 vCPUs (AMD EPYC).", "r²SCAN+SOC single point with band energies (58 atoms, 18 k-points, with a search for the band edges over many further k-points): 3.6 min on 16 vCPUs (Intel Xeon).", "Together these used 1.7 vCPU-hours.", "Of these, the runs added for a study of the band edges with spin–orbit coupling (methods run: r²SCAN, r²SCAN+SOC) used 79 vCPU-minutes.", "A calculation may also rest on runs that weren't added for it."]}}